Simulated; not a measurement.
{"formula": "K3LiSiO4", "space_group": "P2_1/c", "property": "spin–orbit splittings at the band edges", "method": {"name": "r²SCAN with spin–orbit coupling", "program": "dft", "known_error": "In our tests on 11 semiconductors with no atom heavier than tellurium, r²SCAN's split-off energies were typically 5% under the measured ones (in Carrier and Wei, arXiv:cond-mat/0403409), while its gaps are usually too narrow, and its spin splittings have had only one test against measurement (Sakano et al., arXiv:1205.3005)."}, "notes": ["The bands, and so the gap, were made self-consistent with spin–orbit coupling, with no atom moved.", "The crystal has an inversion, which with time reversal keeps every level twofold, so no band's spins are split.", "The remaining notes are on the crystal's structure and ground state.", "The gap in r²SCAN is typically 20 to 30% too narrow, by our tests."], "values": {"r²SCAN_gap_without_the_coupling_eV": 4.56, "r²SCAN_gap_with_the_coupling_eV": 4.56, "valence_top_at": "Γ", "conduction_bottom_at": "Γ", "valence_spin_splitting_meV": 0, "valence_spin_splitting_coefficient_α_eV_Å": 0, "conduction_spin_splitting_meV": 0, "conduction_spin_splitting_coefficient_α_eV_Å": 0}, "structure": {"cell": {"a": 11.273, "b": 9.67, "c": 11.771, "beta": 121.46}, "sites": [["K", "4e", 0.1433, 0.0807, 0.1088], ["K", "4e", 0.1617, 0.0905, 0.591], ["K", "4e", 0.1879, 0.7417, 0.5298], ["K", "4e", 0.3106, 0.7319, 0.8407], ["K", "4e", 0.3471, 0.0873, 0.458], ["K", "4e", 0.3544, 0.0825, 0.9399], ["Li", "4e", 0.0139, 0.1346, 0.2834], ["Li", "4e", 0.4829, 0.1217, 0.7638], ["Si", "4e", 0.0242, 0.1123, 0.7833], ["Si", "4e", 0.4806, 0.1253, 0.2662], ["O", "4e", 0.0439, 0.7038, 0.6465], ["O", "4e", 0.0954, 0.5451, 0.8614], ["O", "4e", 0.1103, 0.5228, 0.3738], ["O", "4e", 0.1232, 0.2219, 0.7632], ["O", "4e", 0.3783, 0.2282, 0.1416], ["O", "4e", 0.3966, 0.5578, 0.2542], ["O", "4e", 0.3993, 0.5105, 0.7768], ["O", "4e", 0.4563, 0.7249, 0.101]], "relaxed_in": "r²SCAN", "starting_structure": "a measured one from the Crystallography Open Database"}, "ground_state": {"method": "r²SCAN", "program": "dft", "energy_above_hull_meV_per_atom": 0, "magnetic_order": "none"}, "notes_on_the_results": {"notes": ["Without the coupling, neither edge is a threefold level that lies clear of the other bands, so no split-off energy is given."]}, "run_times": {"this_property": ["r²SCAN+SOC single point with band energies (72 atoms, 8 k-points, with a search for the band edges over many further k-points): 95 s on 16 vCPUs (AMD EPYC)."]}}